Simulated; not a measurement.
{"formula": "RbCl", "space_group": "Fm-3m", "property": "the optical frequencies, with the atoms that move in each", "method": {"name": "lattice dynamics at Γ, starting from the crystal as relaxed in revTPSS", "program": "VASP 6.6.1", "run_in": "revTPSS", "as_run": ["VASP calculated the vibrations at Γ from displacements in revTPSS, for the relaxed crystal."], "in_general": "The harmonic frequencies at the zone centre of the primitive cell are calculated in the ground state's own method and magnetic order, for a metal or an insulator. They leave out the longitudinal shift, anharmonicity and the rest of the zone, so they can't show that a crystal is stable. Against 15 or more crystals' measurements, r²SCAN's and HSE06's highest frequency was typically 2 or 3% off, more if soft. Our DFT code gives the force constants, or VASP the forces on displaced atoms, from which our own scripts take them. The scripts impose the crystal's symmetry and the acoustic sum rule, and find the modes."}, "notes": ["VASP calculated the vibrations at Γ from displacements in revTPSS, for the relaxed crystal."], "values": {"lowest_optical_vibration_at_Γ_in_cm⁻¹": 102, "highest_vibration_at_Γ_without_the_longitudinal_shift_in_cm⁻¹": 102}, "structure": {"cell": {"a": 6.687}, "sites": [["Rb", "4a", 0, 0, 0], ["Cl", "4b", 0.5, 0.5, 0.5]], "relaxed_in": "revTPSS", "starting_structure": "a measured one from the Crystallography Open Database"}, "notes_on_the_results": {"notes": ["Optical vibrations at Γ in cm⁻¹: 102 (×3). Its kinetic energy is 71% Cl and 29% Rb. In a polar crystal these are the transverse frequencies.", "Each element's frequency in cm⁻¹, if one of its atoms moved in every primitive cell, all in step, with the other atoms held, as a root mean square over sites and directions: Rb 55 and Cl 86. The root mean square of all the frequencies at Γ, with the three acoustic ones as zero, is 72 cm⁻¹."]}, "run_times": {"this_calculation": ["VASP, revTPSS forces in one displaced cell for Γ phonons, 2 runs (2 atoms, 5×5×5 k-mesh): 21 to 36 s each on 16 vCPUs."]}}